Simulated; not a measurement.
{"formula": "Cs2NpB2O7", "space_group": "C2/c", "property": "magnetic ground state among collinear orders", "method": {"name": "r²SCAN+U (U = 1 eV on Np)", "program": "dft", "known_error": "Our tests don't give its error for the magnetic order of a compound of Np or Pu, and it can choose the wrong order, or give one to a crystal that really has none."}, "notes": ["The moments are spins alone, and a site's is that within a sphere whose radius is about 0.4 of its atom's shortest bond.", "A label such as O4 counts that element's sites, in the structure's order.", "The values with spin–orbit coupling rest on a further run, with no atom moved and the spins started along c. All the others leave it out. A small change in an actinide's spin doesn't show that the coupling matters little.", "The moments on neptunium are the spins alone, without the orbital moment, which opposes the spin and is usually as large or larger. The real moments on neptunium, and their order, may be quite different, or they may vanish.", "With spin–orbit coupling a gap in r²SCAN+U is usually too narrow, so it needn't be nearer the real one than the gap without."], "caution": "Some of these results are doubtful; see the notes after them.", "values": {"magnetic_order": "ferromagnetic", "kind_of_order_is_decided_in_this_method": false, "net_moment_μB_per_formula_unit": 1.0, "magnetisation_T": 0.056, "site_moments_μB": {"Np": 0.85, "O4": -0.04}, "with_spin_orbit": {"sizes_of_spin_moments_μB": {"Np": 0.8}, "net_spin_moment_μB_per_formula_unit": 0.95}, "without_it_on_the_same_k_points": {"sizes_of_spin_moments_μB": {"Np": 0.85}, "net_spin_moment_μB_per_formula_unit": 1.0}, "list_of_orders": [{"order": "spins opposed in none of the Np–Np pairs at 5.32 Å, none at 6.92 Å and all at 7.11 Å", "energy_meV_per_magnetic_atom": 0.0}, {"order": "spins opposed in none of the Np–Np pairs at 5.32 Å, half at 6.92 Å and none at 7.11 Å", "energy_meV_per_magnetic_atom": 0.0}, {"order": "spins opposed in none of the Np–Np pairs at 5.32 Å, all at 6.92 Å and all at 7.11 Å", "energy_meV_per_magnetic_atom": 0.0}, {"order": "parallel spins", "energy_meV_per_magnetic_atom": 0}, {"order": "spins opposed in all of the Np–Np pairs at 5.32 Å, none at 6.92 Å and half at 7.11 Å", "energy_meV_per_magnetic_atom": 0.1}]}, "structure": {"cell": {"a": 13.181, "b": 5.322, "c": 13.336, "beta": 117.12}, "sites": [["Cs", "8f", 0.1022, 0.2187, 0.6504], ["Np", "4c", 0.25, 0.25, 0], ["B", "8f", 0.087, 0.2578, 0.3527], ["O", "4e", 0, 0.171, 0.25], ["O", "8f", 0.119, 0.4979, 0.8674], ["O", "8f", 0.1338, 0.0772, 0.4336], ["O", "8f", 0.1893, 0.3057, 0.0961]], "relaxed_in": "r²SCAN+U (U = 1 eV on Np)", "starting_structure": "a guess, made by putting other elements into another crystal's structure, and relaxing or resizing it with learned potentials"}, "ground_state": {"method": "r²SCAN+U", "program": "dft", "energy_above_hull_meV_per_atom": 0}, "notes_on_the_results": {"notes": ["By their coarse meshes of k-points, the list's energies can be several meV off.", "The lowest orders that were compared lie within 1 meV per magnetic atom of each other, so in this method the crystal would order only below about 10 K, if at all, unless other pairs of spins couple more strongly.", "The magnetic order is undecided, since the lowest states are too close to rank with confidence. One of them has opposed spins and no net moment, and the values are for another.", "This is the lowest state found from ten collinear starts. The list's distances and energies, per Np, are from rougher runs with fewer k-points, on the structure relaxed from parallel spins. The gap depends on the order: in r²SCAN+U and on the same k-points, another state, with opposed spins and no net moment, has a gap that is 0.06 eV wider. The list leaves out further states, from 0.0 up.", "The electrons with a U may settle in several states, and this is the lowest that a search found in this cell."]}}